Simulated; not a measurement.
{"film": "amorphous In–Ga–Zn oxide (In:Ga:Zn = 1:3:2)", "defect": "one Cl in place of an O", "series": "Cl atoms in place of O in amorphous In–Ga–Zn oxide (In:Ga:Zn = 1:3:2), from site to site", "method": "Plane-wave PAW DFT in our DFT code, at the one k-point (¼, ¼, ¼) and at the film's own fixed lattice. r²SCAN found the structures, with the middle of a smooth cutoff at 330 eV in the searches and then at 540 eV. HSE06, DD-PBE0 and HISS are single points at those structures, at 510 eV. DD-PBE0 has 1/ε∞ = 0.294 of exact exchange, by the film's calculated ε∞, and HISS is a double range-separated hybrid. An even number of electrons was relaxed without spin, and then tested for a lower magnetic state in r²SCAN, but not in the hybrids. \"HSE06, relaxed\" is no single point, but has each structure converged again in HSE06. At each charge DFT relaxed starting structures about the site. Where a first round of those gave a form of the wanted sort, with an even number of electrons, a learned potential proposed more. The lowest form of that sort was taken, which needn't be the lowest in the cell. Where hops were searched, it then settled, step by step, into any lower minimum that it reaches with its charge kept, either over less than 0.2 eV or, if that minimum is no hop away, by a way no higher than its lowest hop. The film wasn't annealed about it. At +1 it's the ion Cl⁻ at the chosen O's site, or within 2.5 Å of it. At −1, r²SCAN searched for a form that traps two further electrons on metals, of which one lies within 4.2 Å of that site or of the ion. Where there is none, or the level (+1/−1) lies over the conduction edge, it's a shallow donor as far as this search shows, and any such trap is at most metastable. Its starts had the ion at or beside its site, so that form and level are for an ion that has had no time to diffuse away. Parting into a neutral vacancy and a distant ion is often lower, and is estimated apart, where both were calculated. That adds the vacancy's formation energy to that of the added ion that is its cell's lowest in r²SCAN, with no interaction or barrier. Charge 0 wasn't searched, since all three traps of one electron that we tested gave it to the band in a larger cell. A hop moves the defect by over 1.5 Å, or changes which anions are bonded to each other. It keeps its charge all the way, and in r²SCAN has a barrier back of at least 0.15 eV. Ways on which the charge leaves for a band weren't aimed at, and don't count. A move of under 2.5 Å counts only if the ion both loses a metal and gains one. Changing places with an O was hardly searched. A hop may only cross the void that it's in, and leaving that can take several times as much, so the lowest doesn't show how mobile it is. Its hops were aimed at places between the film's atoms. Most leave its own site vacant, though an O may move in. Those by way of a second vacancy, which may be far lower, weren't searched. A hop's barrier is r²SCAN's highest saddle over the start, with no zero-point energy or correction for images. Where it has several, those within 0.1 eV of that one were tested too, and some lower ones, as where its prefactor is large. Its rate adds the waiting time over any of them that lengthens the wait by a quarter or more in some method. An untested one may still be the slowest. A rate is along that one way, and counts no time in any minimum but the start. A hop's end may fall further. A single hop may be undone, so these aren't the activation energies of diffusion. Climbing-image nudged elastic bands (NEBs) ran towards the likeliest neighbouring minima. A saddle was sought at each hump, and any that converged was relaxed down both sides, until saddles, or NEBs with no hump, joined the two ends, or a few rounds had run. The lowest hops found are given, with each sort of end in turn. Rates are from harmonic transition-state theory with quantum modes and no thermal expansion, times Skodje and Truhlar's tunnelling factor for a parabolic barrier. A prefactor is one saddle's rate divided by exp(−barrier/kT), so it includes the zero-point energy, which the barrier leaves out. Every method's rate has r²SCAN's prefactor, in which any other mode within 15 cm⁻¹ of zero counts as 15. The modes are the whole cell's, at the lower cutoff. Structures and charges are r²SCAN's. A way that was still unjoined after a few rounds of NEBs was dropped, unless those put it under every joined hop, in which case more were run. In, Ga and Zn count as bonded to O, F or N within 2.65, 2.35 and 2.5 Å, and to Cl within 0.35 more. Two anions are bonded within 2.1 Å, or 2.3 with Cl. A metal's count of O leaves out an added O₂. Its bond to O is broken or made if it passes that length by 0.15 Å on both sides.", "film's_making": "The film is modelled by 8 cubic, periodic and stoichiometric cells of 168 atoms, with no surface and no hydrogen of their own. A learned potential cooled each from a melt, at 10 K/ps from 1,900 to 700 K, at no pressure. r²SCAN relaxed the cells to zero pressure, though a cube keeps a shear stress of about 1 GPa, and aged them: it put a vacancy (neutral, and +2) or a proton at each O, or a hydride beside each metal atom, relaxed, undid that and relaxed again, and kept any form that was over 0.04 eV lower with no O–O or metal–metal bond. A wider search can still find lower ones. A sputtered or ALD film isn't made so, and its structure may differ.", "known_errors": "At 14 sites of seven such defects in two compositions, r²SCAN's search was repeated with about twice the starts and paths. Two, of F and Cl in an O's place, found lower starts and hadn't ended. Of the others' 14 lowest barriers, eight stayed within 0.05 eV, and six fell, by 3 to 23%, so a lower hop is often missed. Converged again in cells four times as large, in r²SCAN at the lower cutoff, 13 barriers moved by 0.06 eV (root mean square; 4% of their mean), and one of them by about 20%. Another, which moves 26 atoms, didn't converge there. At the same structures, 94 r²SCAN barriers, none of them O₂'s, differed in VASP by 0.05 eV (root mean square; 4% of their mean), and the oxide ion's by 9%. Against the RPA at the same structures, 131 barriers of F, Cl, N₂ and the oxide ion differed by 8% in r²SCAN, 4% in HSE06, 5% in DD-PBE0 and 14% in HISS (root mean squares, over their mean of 1.3 eV). These defects' prefactors weren't tested, and nor was the harmonic approximation.", "lab_check": "We know of no measured barrier or rate that is surely this defect's, so these values are unchecked.", "cell": {"atoms": "In12 Ga36 Zn24 O96", "side_Å": 12.84, "film's_density_g/cm³": 5.48}, "site": "cell 8, site 108 (GaZn3), an O that was chosen at random, apart from its cell's others, though its defect then led to a lower form of the cell", "charges": [{"charge": "+1", "start": {"it_is": "a chloride ion", "its_anions": [{"atom": "Cl", "its_metals_(and_how_many_O_each_has)": "Ga at 2.39 Å (5 O), Zn at 2.40 Å (3 O), Zn at 2.40 Å (3 O), Zn at 2.66 Å (4 O)", "Bader_charge_e": -0.64}]}, "search": "18 relaxations at neighbouring places, 19 NEBs and 19 saddles, some of which may be the same", "hops": [{"hop": "Cl moves to another place", "its_move_Å": 2.26, "its_metals": {"kept": "Zn2", "lost": "GaZn", "gained": "InZn"}, "from_its_site_at_the_start_and_the_end_Å": [0.2, 2.0], "an_O_ends_within_1_Å_of_where_it_was": false, "saddles_on_the_way": 1, "film's_change": {"furthest_move": "Cl by 2.26 Å", "move_over_0.5_Å": "1 Cl, 4 O and 1 Zn", "bonds_broken": "1 In–O, 3 Ga–O and 2 Zn–O", "bonds_made": "2 Ga–O and 3 Zn–O"}, "saddle": {"its_unstable_mode_moves_most": "Cl", "its_anions": [{"atom": "Cl", "its_metals_(and_how_many_O_each_has)": "Zn at 2.26 Å (4 O), Zn at 2.43 Å (4 O), Ga at 2.46 Å (4 O)", "Bader_charge_e": -0.66}], "atoms_within_3.5_Å_of_the_moving_Cl_xyz": "Cl 0.00 0.00 0.00; Zn -1.07 1.79 -0.87; Zn -0.56 -2.31 -0.51; Ga 1.47 -0.63 1.87; O 0.52 -2.11 1.35; O -1.16 0.37 -2.43; O 2.33 0.92 1.09; O -2.82 1.15 0.05; O 0.00 3.05 0.20; Ga 1.73 2.53 0.30; O -2.45 -1.85 -0.85; Zn -3.04 -0.67 0.82; O 0.77 -2.55 -2.03; In 0.36 -0.78 -3.31", "imaginary_wavenumber_cm⁻¹": 75}, "end": {"it_is": "a chloride ion", "its_anions": [{"atom": "Cl", "its_metals_(and_how_many_O_each_has)": "Zn at 2.36 Å (4 O), Zn at 2.59 Å (4 O), In at 2.61 Å (5 O), Zn at 2.72 Å (4 O)", "Bader_charge_e": -0.66}]}, "end_over_the_start_eV": {"r²SCAN": 1.02, "HSE06": 0.93, "DD-PBE0": 0.91, "HISS": 0.85}, "barrier_eV": {"r²SCAN": 1.31, "HSE06": 1.23, "DD-PBE0": 1.22, "HISS": 1.18, "HSE06, relaxed": 1.2}, "barrier's_range_across_methods": {"eV": 0.13, "percent_of_their_mean": 11}, "zero-point_change_eV": 0.02, "rates": {"100 °C": {"prefactor_THz": 10.0, "log10_of_the_rate_per_second": {"r²SCAN": -4.7, "HSE06": -3.6, "DD-PBE0": -3.5, "HISS": -2.9, "HSE06, relaxed": -3.2}, "range_in_decades": 1.8}, "250 °C": {"prefactor_THz": 12.0, "log10_of_the_rate_per_second": {"r²SCAN": 0.5, "HSE06": 1.2, "DD-PBE0": 1.3, "HISS": 1.7, "HSE06, relaxed": 1.5}, "range_in_decades": 1.3}, "400 °C": {"prefactor_THz": 13.0, "log10_of_the_rate_per_second": {"r²SCAN": 3.3, "HSE06": 3.9, "DD-PBE0": 4.0, "HISS": 4.3, "HSE06, relaxed": 4.1}, "range_in_decades": 1.0}}, "notes": ["At the end, relaxing in HSE06 led to another structure, with a move of 0.8 Å, so that has no value."]}], "barriers_of_the_other_hops_that_were_found,_in_r²SCAN_at_the_lower_cutoff_eV": [1.48, 2.61]}], "note_on_the_runs": "A run of rough relaxations has up to four, with the time of all and the steps of the longest.", "run_times": ["rough r²SCAN relaxations of a search, in our DFT code, 25 runs (168 atoms): 385 to 2,046 s each on 4 vCPUs (AMD EPYC, Intel Xeon).", "rough r²SCAN bands, with their saddles and descents, in our DFT code, 84 runs (168 atoms): 167 to 5,706 s each on 4 vCPUs (AMD EPYC, Intel Xeon).", "r²SCAN saddle search and single point, in our DFT code (168 atoms): 193 s on 8 vCPUs (AMD EPYC).", "single points in HSE06, DD-PBE0, HISS, with the search for lower states, in our DFT code, 2 runs (168 atoms): 39 to 50 s each on one H100.", "HSE06 saddle search and single point, in our DFT code (168 atoms): 55 s on one H100.", "r²SCAN relaxation and single point, in our DFT code (168 atoms): 168 s on 8 vCPUs (AMD EPYC).", "HSE06 relaxation and single point, in our DFT code (168 atoms): 27 s on one H100.", "the whole cell's rough r²SCAN force constants, by finite differences, in our DFT code, 2 runs (168 atoms): 179 to 194 s each on one H100."]}